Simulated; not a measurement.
{"formula": "LaMn3Si2", "space_group": "C2/m", "property": "a calculation that gave no result", "of": {"calculation": "magnetocrystalline anisotropy", "settings": {"functional": "r2SCAN", "self-consistent": false}}, "method": {"name": "magnetocrystalline anisotropy, for the crystal as relaxed in r²SCAN", "program": "dft"}, "notes": ["The remaining notes are on the crystal's structure and ground state.", "r²SCAN can give a metal moments that are too large, or that the real one lacks, and can choose the wrong order.", "r²SCAN's large moments on Mn made several metals' volumes over 5% too large in our tests."], "structure": {"cell": {"a": 15.463, "b": 4.052, "c": 7.628, "beta": 115}, "sites": [["La", "4i", 0.152, 0, 0.0656], ["Mn", "4i", 0.0369, 0, 0.372], ["Mn", "4i", 0.3176, 0, 0.548], ["Mn", "4i", 0.4127, 0, 0.3383], ["Si", "4i", 0.1906, 0, 0.6747], ["Si", "4i", 0.4792, 0, 0.8274]], "relaxed_in": "r²SCAN", "starting_structure": "a calculated one from the Alexandria database"}, "ground_state": {"method": "r²SCAN", "program": "dft", "energy_above_hull_meV_per_atom": 38, "magnetic_order": "antiferromagnetic"}, "notes_on_the_results": {"notes": ["The anisotropy is not settled, since the spins' response to spin–orbit coupling comes out unstable. An unstable response may be the method's fault, or the calculated collinear order may be no minimum."]}, "run_times": {"this_calculation": ["r²SCAN single point with force-theorem magnetic anisotropy, stopped by an error, 3 runs (12 atoms, 225 k-points, spin-polarised): 2.8 to 4.6 min each on 16 vCPUs (Intel Xeon), summing to 10 min."]}}